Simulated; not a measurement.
{"formula": "Ga2BiSb", "space_group": "P-4m2", "property": "band gap", "method": {"name": "HSE06, without phonons or spin–orbit coupling, but for the values that name the coupling", "program": "dft", "known_error": "In our tests HSE06 closed several narrow gaps, of up to 0.3 eV, and an optical one of 0.75 eV. A zero can also be false where the real crystal has a lower symmetry."}, "caution": "The crystal's structure or ground state is in some doubt; see the notes after the results.", "structure": {"cell": {"a": 4.387, "c": 6.22}, "sites": [["Ga", "2g", 0, 0.5, 0.2574], ["Bi", "1a", 0, 0, 0], ["Sb", "1c", 0.5, 0.5, 0.5]], "relaxed_in": "r²SCAN+rVV10", "starting_structure": "a calculated one from the Alexandria database"}, "values": {"band_gap_eV": 0.0, "band_gap_with_spin_orbit_eV": 0.0}, "ground_state": {"method": "r²SCAN+rVV10", "program": "dft", "energy_above_hull_meV_per_atom": 8, "band_gap_eV": 0.0, "band_gap_with_spin_orbit_eV": 0.0, "magnetic_order": "none"}, "notes_on_the_results": {"notes": ["The bands touch, cross or nearly do, so any gap is under 0.05 eV.", "The band edges aren't followed once the gap has closed, so how far the bands overlap or have crossed is unknown.", "When HSE06 is made self-consistent with spin–orbit coupling, any gap is still under 0.05 eV.", "The remaining notes are on the crystal's structure and ground state.", "The ground state's bands, in r²SCAN+rVV10, touch or overlap only slightly, and that functional can close a real gap."]}, "run_times": {"this_property": ["HSE06 single point with band energies (4 atoms, 108 k-points, bands at 2 k-points): 25 s on 16 vCPUs (AMD EPYC).", "HSE06+SOC single point (4 atoms, 108 k-points): 60 s on 16 vCPUs (AMD EPYC).", "Together these used 23 vCPU-minutes."]}}